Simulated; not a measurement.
{"formula": "Mn3S4", "space_group": "P-1", "property": "Bader charges", "method": {"name": "r²SCAN, with Bader's analysis of the density", "program": "our DFT code", "known_error": "In our tests on over 100 crystals, our DFT code's and VASP's mean charges of an element differed by 0.01 e in the median, and by about 0.3 e at most, in perchlorates, where our DFT code's match a calculation with all the electrons."}, "notes": ["Sites are numbered by element in the order of the structure's list, and are given only where an element's atoms differ by 0.05 e or more.", "A Bader charge is not an oxidation state: in a salt it's usually smaller, and in an alloy it also counts how the atoms share the space.", "Our own script averages the atoms' charges, and gives any maximum of the density on a bond between two like atoms of a non-metal or metalloid to those atoms.", "The remaining notes are on the crystal's structure and ground state.", "r²SCAN can choose the wrong magnetic order, or give one to a crystal that really has none."], "caution": "The crystal's structure or ground state is in some doubt; see the notes after the results.", "values": {"mean_charges_e": {"Mn": 1.31, "S": -0.98}, "charges_of_unlike_sites_e": {"S1": -0.95, "S2": -1.01}, "mean_basin_volumes_Å3": {"Mn": 10.7, "S": 24.0}}, "structure": {"cell": {"a": 3.691, "b": 6.065, "c": 6.495, "alpha": 64.99, "beta": 76.34, "gamma": 83.9}, "sites": [["Mn", "1a", 0, 0, 0], ["Mn", "2i", 0.3117, 0.2893, 0.4636], ["S", "2i", 0.1131, 0.4489, 0.7448], ["S", "2i", 0.3915, 0.0335, 0.2641]], "relaxed_in": "r²SCAN", "starting_structure": "a calculated one from the Alexandria database"}, "ground_state": {"method": "r²SCAN", "program": "our DFT code", "energy_above_hull_meV_per_atom": 21, "magnetic_order": "antiferromagnetic"}, "notes_on_the_results": {"notes": ["The remaining notes are on the crystal's structure and ground state.", "The crystal's relaxation began in space group C2/m with 7 atoms in the primitive cell, and didn't keep that symmetry.", "Against the structure on which the magnetic orders were first compared, the lowest one's relaxation strains the crystal by up to 8.9% and shifts atoms by up to 0.16 Å.", "Calculated moments can open a gap as narrow as this crystal's in one that is really a metal, as r²SCAN's do in TaSe₂, though a real gap may also be wider."]}, "run_times": {"this_property": ["Our DFT code, r²SCAN single point with Bader charges (14 atoms, 384 k-points, spin-polarised): 52 s on 16 vCPUs (AMD EPYC)."]}}